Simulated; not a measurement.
{"formula": "YRh6Ga5", "space_group": "Cmmm", "property": "plasma frequency and Fermi velocity", "method": {"name": "r²SCAN", "program": "The DFT code and BoltzTraP2 26.3.1", "known_error": "In our tests on 28 metals, its plasma frequencies missed the measured ones by 13% in the median and were mostly too high, most of all in the magnets Fe and FeSn, at 1.7 and 2.6 times the measured."}, "notes": ["BoltzTraP2 interpolated the bands from 478 irreducible k-points. The sums over the Fermi surface are at 300 K, without spin–orbit coupling. The plasma frequency is Drude's, unscreened. All electrons are taken to have one mean free path λ, which isn't calculated. Correlations that make electrons heavier are left out."], "structure": {"cell": {"a": 4.285, "b": 12.877, "c": 6.305}, "sites": [["Y", "2a", 0, 0, 0], ["Rh", "4l", 0, 0.5, 0.2732], ["Rh", "8n", 0, 0.1732, 0.2603], ["Ga", "2d", 0, 0, 0.5], ["Ga", "4i", 0, 0.3313, 0], ["Ga", "4j", 0, 0.3347, 0.5]], "relaxed_in": "r²SCAN", "starting_structure": "a calculated one from the Alexandria database"}, "values": {"plasma_frequency_eV": 3.67, "rms_fermi_velocity_1e5_m_per_s": 4.73, "resistivity_times_mean_free_path_1e-16_ohm_m2": 19.8, "lowest_plasma_frequency_eV": 3.43, "highest_plasma_frequency_eV": 3.91, "resistivity_times_mean_free_path_along_best_axis_1e-16_ohm_m2": 15.5, "resistivity_times_mean_free_path_along_worst_axis_1e-16_ohm_m2": 26.7}, "ground_state": {"method": "r²SCAN", "program": "dft", "energy_above_hull_meV_per_atom": 26, "magnetic_order": "none"}, "notes_on_the_results": {"notes": ["The plasma frequency is 3.91 eV along a, 3.65 along c and 3.43 along b, with a root mean square of 3.67. On their own k-mesh, these sums have 0.33 states per eV and atom at the Fermi level.", "The resistivity times λ is 15.5 × 10⁻¹⁶ Ω m² along c, 20.2 along a and 26.7 along b, with a harmonic mean of 19.8."]}, "run_times": {"this_property": ["r²SCAN single point with band energies, 5 runs (12 atoms, 270 k-points): from 9 s (bands at 88 k-points) to 22 s (bands at 320 k-points) on 16 vCPUs (AMD EPYC), summing to 81 s.", "BoltzTraP2, band interpolation and Boltzmann transport, 3 runs (12 atoms, 7 bands): from 6 s (88 irreducible k-points) to 7 s (216 irreducible k-points) on 4 vCPUs (AMD EPYC), summing to 19 s.", "Together these used 23 vCPU-minutes."]}}